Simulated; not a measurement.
{"formula": "MgCdSe2", "space_group": "P3m1", "property": "phonon spectrum", "method": {"name": "harmonic phonons by finite displacements in r²SCAN+rVV10", "program": "The DFT code for the forces and phonopy 4.13 for the dynamical matrices, with our own scripts for the force constants, their interpolation and the sums", "known_error": "In our tests of r²SCAN on insulators without moments, the highest optical frequency at Γ, without any longitudinal shift, was typically 1.3% from the measured one (91 crystals) and the entropy at 298 K 1.2% (62), with nine in ten within about 6 and 4%, but one soft polar mode was 30% too low. Those tests had phonopy's usual interpolation, and not this one, which hasn't been tested against measurement. It's least sure for the softest sound waves, which it can make too stiff or too soft, and so for the displacements, above all in layers, chains or molecules."}, "notes": ["The force constants are from frozen waves at 4 distinct wavevectors, on a superlattice that is at least 8 Å across.", "The LO–TO splitting is from Born charges and ε∞ found by perturbation theory with r²SCAN.", "The optical frequencies at Γ are without the shift of the longitudinal modes.", "On a superlattice under 10 Å across the displacements may be off by 5% or more, since it has few of the long waves on which they rest.", "The sums over the modes are given whether or not the crystal survives to each temperature, and leave out anharmonicity and thermal expansion.", "An instability between the calculated wavevectors could be missed, as could a weak one to a uniform strain.", "The Debye temperature is that of a Debye spectrum with the same mean frequency, and can lie far from the usual one, which rests on the sound waves.", "The remaining notes are on the crystal's structure and ground state.", "The gap in r²SCAN+rVV10 is typically 20 to 30% too narrow, by our tests."], "structure": {"cell": {"a": 4.262, "c": 6.922}, "sites": [["Mg", "1a", 0, 0, 0], ["Cd", "1b", "1/3", "2/3", 0.4932], ["Se", "1a", 0, 0, 0.6285], ["Se", "1b", "1/3", "2/3", 0.1111]], "relaxed_in": "r²SCAN+rVV10", "starting_structure": "a calculated one from the Open Quantum Materials Database"}, "values": {"has_imaginary_modes": false, "highest_frequency_cm-1": 317, "optical_frequencies_at_gamma_cm-1": [44, 44, 148, 172, 172, 179, 273, 273, 278], "highest_longitudinal_frequency_at_gamma_cm-1": 317, "frequencies_at_zone_boundary_cm-1": {"A": [29, 29, 41, 41, 82, 119, 172, 172, 200, 273, 273, 316], "M": [34, 56, 68, 82, 137, 162, 171, 182, 194, 267, 268, 294], "L": [40, 44, 58, 71, 146, 167, 180, 181, 188, 267, 268, 303]}, "dispersion_cm-1": {"(ζ, 0, 0)": {"ζ = 0": [0, 0, 0, 44, 44, 148, 172, 179, 188, 273, 278, 306], "ζ = 1/8*": [18, 21, 43, 49, 69, 148, 174, 177, 191, 272, 276, 305], "ζ = 1/4*": [29, 40, 59, 72, 106, 150, 172, 177, 193, 271, 271, 300], "ζ = 3/8*": [33, 52, 66, 82, 128, 162, 167, 181, 194, 268, 269, 296], "ζ = 1/2": [34, 56, 68, 82, 137, 162, 171, 182, 194, 267, 268, 294]}, "(ζ, ζ, 0)": {"ζ = 0": [0, 0, 0, 44, 44, 148, 172, 179, 188, 273, 278, 306], "ζ = 1/6*": [41, 44, 72, 75, 109, 152, 169, 180, 193, 269, 273, 297], "ζ = 1/4*": [53, 58, 76, 99, 129, 160, 162, 187, 192, 267, 272, 289], "ζ = 1/3*": [54, 70, 73, 113, 136, 154, 165, 187, 193, 267, 270, 286], "ζ = 1/2": [34, 56, 68, 82, 137, 162, 171, 182, 194, 267, 268, 294]}, "(0, 0, ζ)": {"ζ = 0": [0, 0, 0, 44, 44, 154, 172, 172, 191, 273, 273, 317], "ζ = 1/8*": [10, 10, 26, 43, 43, 150, 172, 172, 193, 273, 273, 317], "ζ = 1/4*": [19, 19, 43, 43, 50, 140, 172, 172, 196, 273, 273, 317], "ζ = 3/8*": [26, 26, 42, 42, 71, 127, 172, 172, 199, 273, 273, 316], "ζ = 1/2": [29, 29, 41, 41, 82, 119, 172, 172, 200, 273, 273, 316]}}, "density_of_states": {"bin_width_cm-1": 20, "percent_of_modes": [0, 7, 12, 10, 3, 3, 5, 6, 13, 14, 0, 0, 0, 15, 8, 2]}, "mean_frequency_cm-1": 157, "mean_frequency_by_element_cm-1": {"Mg": 246, "Cd": 102, "Se": 141}, "debye_temperature_of_the_mean_frequency_K": 301, "widest_gap_cm-1": 67, "branch_groups": [{"branches": 9, "range_cm-1": [0, 200], "kinetic_energy_percent": {"Se": 61, "Cd": 33}}, {"branches": 3, "range_cm-1": [267, 317], "kinetic_energy_percent": {"Mg": 82, "Se": 18}}], "zero_point_energy_meV_per_atom": 29.2, "vibrational_free_energy_meV_per_atom": {"50 K": 28, "100 K": 22, "200 K": -1, "298 K": -35, "600 K": -182, "1000 K": -437}, "vibrational_entropy_J_per_K_mol_atoms": {"50 K": 6.4, "100 K": 15.2, "200 K": 28.7, "298 K": 37.8, "600 K": 54.6, "1000 K": 67.3}, "isochoric_heat_capacity_J_per_K_mol_atoms": {"50 K": 9.0, "100 K": 16.4, "200 K": 21.9, "298 K": 23.5, "600 K": 24.6, "1000 K": 24.8}, "isochoric_specific_heat_at_298_K_J_per_g_K": 0.319, "mean_on_site_force_constant_N_per_m": {"Mg": 95, "Cd": 94, "Se": 114}, "rms_displacement_along_one_axis_at_298_K_Å": {"Mg": 0.132, "Cd": 0.145, "Se": 0.126}, "rms_displacement_along_one_axis_at_0_K_Å": {"Mg": 0.062, "Cd": 0.048, "Se": 0.047}, "rms_displacement_by_axis_at_298_K_Å": {"Mg": {"c": 0.138, "perpendicular to c": 0.128}, "Cd": {"c": 0.147, "perpendicular to c": 0.143}, "Se": {"c": 0.127, "perpendicular to c": 0.125}}}, "ground_state": {"method": "r²SCAN+rVV10", "program": "dft", "energy_above_hull_meV_per_atom": 13, "magnetic_order": "none"}, "notes_on_the_results": {"notes": ["For the interpolation, each force constant, apart from the dipoles' part, which is summed by Ewald's method, is shared among its pair's periodic images, with weights that fall as the seventh power of their distance, and the shares are then adjusted to meet Born and Huang's conditions of rotational invariance and zero stress. That leaves the modes at the superlattice's own wavevectors as they were calculated.", "The zone's boundary is listed only where a wave doubles the cell. The softest mode there has 62% of its kinetic energy on Cd and 38% on Se, and moves the atoms mostly perpendicular to c.", "The dispersion's lines are in the reciprocal axes of the conventional cell, and run from Γ up to the wave that doubles the primitive cell. A point with * is interpolated, which is least sure for the lowest branches, and can make a real mode imaginary, or an imaginary one real. At ζ = 0 the longitudinal modes have their shift for that direction. On a superlattice under 10 Å across, a low mode with * can be off by half or more, as one was in our test of HfVGe."]}, "run_times": {"this_property": ["r²SCAN+rVV10 single point, 9 runs (4 atoms, 288 k-points): 12 to 26 s each on 4 vCPUs (AMD EPYC), summing to 3.5 min.", "r²SCAN+rVV10 single point, 20 runs (8 atoms, 144 k-points): 11 to 21 s each on 16 vCPUs (AMD EPYC), summing to 5.3 min.", "r²SCAN DFPT permittivity and Born charges with their ground state (4 atoms, 196 k-points, further k-points of its own for the field's response): 46 s on 4 vCPUs (AMD EPYC).", "phonopy, phonon spectrum and thermal properties from given force constants (4 atoms): 1 s on 4 vCPUs (Intel Xeon).", "phonopy, phonon spectrum and thermal properties from given force constants (4 atoms): 3 s on 1 vCPU (Intel Xeon).", "phonopy, phonon density of states from given force constants (4 atoms): 1 s on 1 vCPU (Intel Xeon).", "phonopy, phonon dispersion from given force constants (4 atoms): 1 s on 1 vCPU (Intel Xeon).", "Together these used 1.7 vCPU-hours."]}}